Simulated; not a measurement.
{"formula": "ZrGa2", "space_group": "Cmmm", "property": "surface energy and work function", "of": {"face": "(0 1 0)", "termination": "Ga, with Zr at 0.38 Å beneath it as cut"}, "method": {"name": "r²SCAN on a slab", "program": "dft", "known_error": "In our r²SCAN tests, work functions were 0.2 eV too low on average and up to 0.7 (37 faces of 16 crystals), and five elements' mean surface energies within 21% of measurement; compounds' are untested."}, "notes": ["The surface stress is rough: in our test on one face of a metal, it went from 0.8 to 1.9 N/m with the mesh and the thickness.", "The cut breaks 24.3 Zr–Ga (3.03 Å), 12.2 Ga–Ga (2.71 Å) and 12.2 Zr–Zr (3.27 Å) bonds per nm², for the two new faces together.", "The slab is bare and stoichiometric. A learned potential (PET-OMat) chose its cut and starting positions, from which r²SCAN relaxed it. A reconstruction may have been missed, and no other thickness was tried.", "The remaining notes are on the crystal's structure and ground state.", "A real form can lie above another if it is made at high pressure or temperature. DFT can also misrank two forms, as r²SCAN puts rutile above anatase, and hcp Co above bcc."], "structure": {"cell": {"a": 3.98, "b": 12.92, "c": 4.131}, "sites": [["Zr", "4i", 0, 0.3506, 0], ["Ga", "2a", 0, 0, 0], ["Ga", "2c", 0.5, 0, 0.5], ["Ga", "4j", 0, 0.1789, 0.5]], "relaxed_in": "r²SCAN", "starting_structure": "a measured one from the Crystallography Open Database", "slab": {"atoms": 12, "thickness_A": 12.9, "surface_cell": {"a": 3.98, "b": 4.13, "gamma": 90.0}}}, "values": {"surface_energy_J_per_m2": 1.25, "work_function_eV": 3.91, "tensile_surface_stress_averaged_over_directions_N_per_m": 2.0, "outer_atoms_move_out_from_slab_middle_A": {"Ga": -0.12}}, "ground_state": {"method": "r²SCAN", "program": "dft", "energy_above_hull_meV_per_atom": 26, "magnetic_order": "none"}, "notes_on_the_results": {"notes": ["The remaining notes are on the crystal's structure and ground state.", "The crystal lies 26 meV per atom above another structure of this formula, one from our own calculations in space group Imma."]}, "run_times": {"this_property": ["The learned potential PET-OMat, first guess at the structure, which DFT may not use (6 atoms): 10 s on 4 vCPUs (AMD EPYC).", "The learned potential PET-OMat, screening and relaxations of candidate slabs, 3 runs (at most 112 atoms): from 53 s (1 face) to 3.0 min (13 faces) on 16 vCPUs (AMD EPYC), summing to 5.0 min.", "r²SCAN relaxation in a fixed cell, 5 runs (cell with vacuum): from 15 s (12 atoms, 90 k-points, 4 steps) to 73 s (24 atoms, 60 k-points, 7 steps) on 16 vCPUs (AMD EPYC), summing to 4.5 min.", "r²SCAN single point, 9 runs: from 11 s (6 atoms, 2,016 k-points) to 64 s (48 atoms, 56 k-points, cell with vacuum) on 16 vCPUs (AMD EPYC), summing to 5.1 min.", "r²SCAN single point (6 atoms, 1,792 k-points): 34 s on 4 vCPUs (AMD EPYC).", "Together these used 3.9 vCPU-hours.", "These runs were for 5 cuts of its faces together."]}}